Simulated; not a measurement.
{"step": "Ir(C2H5)F5* → IrF5* + C2H5*", "face": "Ir(111)", "about": "Part of a network of reactions for the thermal atomic layer deposition of Ir on itself. The slab was cut from the crystal at rev-vdW-DF2's lattice (a = 3.859 Å), and is 11.1 Å thick, with its lowest 67% of atoms held. In rev-vdW-DF2's tests of this slab with Cl, CO and an adatom, a finer k-mesh than the energies' moved an energy of adsorption by up to 0.02 eV (1.0%), a wider cell (where the site was the same) by 0.05 eV (2.3%), and more held layers by 0.06 eV (2.9%), where the percentages are of those energies' mean size.", "method": "Plane-wave PAW DFT in our DFT code. rev-vdW-DF2 made the structures and vibrations, from starts that learned potentials proposed, and r²SCAN+rVV10, optB88-vdW and RPBE are single points on those structures. optB88-vdW is close kin to rev-vdW-DF2, so their agreement shows little, and RPBE has no dispersion, so it binds large fragments too weakly. A star marks what is adsorbed. Each fragment is alone in its cell on a clean face, where a film that grows is crowded and rough. Energies are electronic, with no zero-point energy unless they say so. The slab is Ir96, with its lowest 64 atoms held, in a cell of 1.03 nm² by 30 Å, with a dipole correction. Its k-mesh is 2×2 shifted for structures and 3×3 shifted for energies, which are extrapolated from a Gaussian smearing of 0.2 eV. Each energy had a search for lower electronic states. rev-vdW-DF2's also tested for a magnet, and the other methods have spin only where it found one. Wavenumbers are with the slab held still, so by the reduced mass the stretch of a bond to one of its atoms is too low, by up to about half where that atom is much the lighter. Reactants and products are each at their lowest found, and apart, from runs that aren't among those timed here. Atoms count as bonded within 1.22 times the sum of their covalent radii plus 0.1 Å, and hollows of different stacking aren't told apart.", "search": "The learned potential PET-MAD began 18 scans and 40 guesses with the bonds half made, and refined the lowest, which it also tried at 24 other places. Another learned potential climbed from 32 copies of the lowest tops. DFT tried 1 of the lowest paths, and a lower one may exist. Moves between sites and conformers are taken to be faster than the step. One calculator jumped between all these structures, which is the likely cause of any warning on its trajectory's energy.", "known_errors": ["Against 15 barriers of small molecules on Ru, Rh, Ir and NiAl, derived from measurements (three are those of functionals that match molecular beams, one of them RPBE), the mean absolute error was 0.41 eV (46% of the mean size) in rev-vdW-DF2, 0.50 (55%) in r²SCAN+rVV10, 0.35 (39%) in optB88-vdW and 0.16 (18%) in RPBE. On average rev-vdW-DF2 put the 7 from the gas 0.56 eV (77%) too low, the 5 splittings on the surface 0.29 eV (31%) too low and the 3 recombinations 0.28 eV (22%) too high. In rev-vdW-DF2, 29 differences between them of over 0.2 eV (0.87 on average) were 58% off, and 86% had the right sign. So rev-vdW-DF2 missed our pass mark (0.2 eV and 25%, with differences under 50% off and 85% right in sign). RPBE met it. Trends between faces are barely tested. No measured case had a halogen, a precursor or a large ligand, or was on Mo or a silicide.", "In all 26 whole reactions that were checked against tabulated enthalpies (of metal halides, carbonyls and RuO₄), all four methods put the way from the gaseous precursor to the film too far uphill, by a mean 1.6 to 1.9 eV a molecule (47% to 57% of the mean size). Their spread doesn't show this error, and how it's shared among the steps is unknown.", "A random 162 steps were searched again on PET-MAD alone, about three times as hard and from another seed. In rev-vdW-DF2 its top was over 0.1 eV lower (about 14% of a typical barrier) in 24, and that much higher in 11. Only 10 of the lower ones were converged saddles that lead to the products, and those were at most 0.5 eV lower.", "As a test of the program alone, VASP made r²SCAN+rVV10 single points on the same structures for 1099 steps of smaller fragments without spin. Its barriers differed from our DFT code's by a mean 0.004 eV (0.6% of their mean size), and by at most 0.03."], "outcome": "On the lowest proposed path DFT couldn't converge this step's saddle, so the barrier is only an estimate, which may be too high or too low. The top is no stationary point: DFT relaxed it with its reacting coordinates held where PET-MAD's path was highest, and with springs on any other bond within the adsorbate that was about to part. ", "reaction_energy_eV": {"rev-vdW-DF2": -0.33, "r²SCAN+rVV10": -0.36, "optB88-vdW": -0.22, "RPBE": 0.2, "range": "0.56 eV, 202% of their mean size (0.14 eV without RPBE)", "signs": "differ, but only by RPBE's"}, "in_rev-vdW-DF2": {"apart": {"Ir(C2H5)F5*": "F to 1 Ir (×3)", "IrF5*": "Ir to 2 Ir; F to 1 Ir (×4)", "C2H5*": "C to 1 Ir"}, "at_the_top": {"bonds_to_the_slab_Å": {"C2–Ir(s)": [2.19], "F10–Ir(s)": [2.1], "F11–Ir(s)": [2.1], "F13–Ir(s)": [2.09]}, "own_bonds_Å": {"Ir1–H3": 1.92, "C2–H3": 1.17, "C2–C5": 1.5, "Ir1–F9": 1.89, "Ir1–F10": 2.06, "Ir1–F11": 2.24, "Ir1–F12": 1.89, "Ir1–F13": 2.05}, "bader_charge_e": -1.06, "bader_charges_e": {"Ir1": 1.62, "C2": -0.17, "C5": 0.04, "F9": -0.52, "F10": -0.59, "F11": -0.59, "F12": -0.53, "F13": -0.59}, "work_function_eV": {"clean": 5.75, "with_it": 6.51}, "d_band_centre_of_the_bonded_atoms_when_clean_eV": -2.13, "moment_of_the_cell_μB": 1.03, "largest_move_of_a_slab_atom_Å": 0.18, "wavenumbers_cm-1": "343i 37 48 67 80 81 99 130 147 157 208 225 230 243 246 260 279 324 351 390 433 449 595 624 673 755 896 978 992 1092 1269 1350 1392 1413 2205 2899 2970 3006 3066"}}, "run_times": ["a search for a fragment's poses with the learned potential PET-MAD (109 atoms): 898 s on 16 vCPUs (AMD EPYC).", "a search for a step's saddles with the learned potential PET-MAD (109 atoms): 2,016 s on 16 vCPUs (AMD EPYC).", "rev-vdW-DF2 search for a saddle and its ends in our DFT code, with the learned potential PET-MAD choosing the steps (109 atoms): 15,422 s on 16 vCPUs (Intel Xeon).", "rev-vdW-DF2 relaxation of a slab in our DFT code (96 atoms): 58 s on 16 vCPUs (AMD EPYC).", "rev-vdW-DF2 single point on a slab in our DFT code, with a search for lower electronic states, 2 runs (96 atoms): 37 to 456 s each on 16 vCPUs (AMD EPYC).", "r²SCAN+rVV10 single point on a slab in our DFT code, with a search for lower electronic states (96 atoms): 276 s on 16 vCPUs (AMD EPYC).", "optB88-vdW single point on a slab in our DFT code, with a search for lower electronic states (96 atoms): 70 s on 16 vCPUs (AMD EPYC).", "RPBE single point on a slab in our DFT code, with a search for lower electronic states (96 atoms): 52 s on 16 vCPUs (AMD EPYC).", "searches for saddles and their ends with a learned potential, and not DFT (109 atoms): 40 s on one shared H100.", "rev-vdW-DF2 single point on a slab in our DFT code, with a search for lower electronic states (109 atoms): 1,124 s on 32 vCPUs (Intel Xeon).", "r²SCAN+rVV10 single point on a slab in our DFT code, with a search for lower electronic states (109 atoms): 1,662 s on 32 vCPUs (Intel Xeon).", "optB88-vdW single point on a slab in our DFT code, with a search for lower electronic states (109 atoms): 289 s on 32 vCPUs (AMD EPYC).", "RPBE single point on a slab in our DFT code, with a search for lower electronic states (109 atoms): 346 s on 32 vCPUs (AMD EPYC).", "rev-vdW-DF2 force constants of an adsorbate by finite differences in our DFT code, 3 runs (109 atoms): 2,486 to 5,814 s each on 16 vCPUs (Intel Xeon)."]}